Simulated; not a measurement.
{"formula": "AcBiAs2", "space_group": "Pm", "property": "spin–orbit splittings at the band edges", "method": {"name": "r²SCAN with spin–orbit coupling", "program": "dft", "known_error": "In our tests on 11 semiconductors with no atom heavier than tellurium, r²SCAN's split-off energies were typically 5% under the measured ones (in Carrier and Wei, arXiv:cond-mat/0403409), while its gaps are usually too narrow, and its spin splittings have had only one test against measurement (Sakano et al., arXiv:1205.3005)."}, "notes": ["The bands, and so the gap, were made self-consistent with spin–orbit coupling, with no atom moved.", "The remaining notes are on the crystal's structure and ground state.", "Without spin–orbit coupling, the gap in r²SCAN+rVV10 of a compound of Pb, Bi or Po can be far wider than the real one, as it is in PbTe and Bi₂Te₃.", "With spin–orbit coupling a gap in r²SCAN+rVV10 is usually too narrow, so it needn't be nearer the real one than the gap without."], "structure": {"cell": {"a": 4.55, "b": 4.374, "c": 6.358, "beta": 94.63}, "sites": [["Ac", "1a", 0, 0, 0], ["Bi", "1b", 0.3857, 0.5, 0.562], ["As", "1a", 0.9804, 0, 0.5071], ["As", "1b", 0.4897, 0.5, 0.0023]], "relaxed_in": "r²SCAN+rVV10", "starting_structure": "a calculated one from the Alexandria database"}, "values": {"r²SCAN_gap_without_the_coupling_eV": 0.29, "r²SCAN_gap_with_the_coupling_eV": 0.0}, "ground_state": {"method": "r²SCAN+rVV10", "program": "dft", "energy_above_hull_meV_per_atom": 54, "magnetic_order": "none"}, "notes_on_the_results": {"notes": ["With the coupling any gap is under 0.05 eV in this functional, so there are no band edges to tell of."]}, "run_times": {"this_property": ["r²SCAN single point, 2 runs (4 atoms): 16 s (72 k-points) and 36 s (288 k-points) on 4 vCPUs (Intel Xeon).", "r²SCAN single point with band energies, 6 runs (4 atoms, 200 k-points): from 22 s (bands at 30 k-points) to 81 s (bands at 274 k-points) on 4 vCPUs (Intel Xeon), summing to 3.7 min.", "r²SCAN+SOC single point with band energies (4 atoms, 108 k-points, with a search for the band edges over many further k-points): 2.1 min on 16 vCPUs (Intel Xeon).", "Together these used 53 vCPU-minutes."]}}